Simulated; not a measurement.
{"formula": "LuCuSn", "space_group": "P6_3mc", "property": "optical response and colour of a metal", "method": {"name": "r²SCAN", "program": "dft", "known_error": "In our tests on 21 metals, its reflectance near 633 nm missed the measured one by 4 percentage points in the median, but by 19 to 28 in copper, TiN and AuAl₂, and in an earlier test by 38 in VN."}, "notes": ["The spectrum is that of independent particles, without local fields or spin–orbit coupling. The free electrons' damping isn't calculated, but taken as 0.1 eV. The transitions between bands are smeared by 0.1 eV, and their lifetimes, which would smooth peaks and dips, are left out.", "A reflectance is a flat surface's at normal incidence, and the colour is that of its mirror reflection in daylight. They and ε are means over polarisations. The film is free-standing and has that mean ε, and the sunlight is AM1.5G. The sphere is far smaller than the wavelength, and a value for a range is a mean over photon energy.", "r²SCAN puts the filled d bands of Cu too high, so any transitions from them begin too low, in a true metal by some tenths of an eV.", "The lowest plasmon is taken as the first energy at which ε₁ rises through zero with an ε₂ under 2, or under 5 if that zero is sharp. The strongest peak of energy loss can lie far higher. Over 8 eV ε₁ often grazes zero, so the plasmon can be many eV wide, and another zero could have counted. Its energy hasn't been tested against measurement.", "The remaining notes are on the crystal's structure and ground state.", "A real form can lie above another if it is made at high pressure or temperature. DFT can also misrank two forms, as r²SCAN puts rutile above anatase, and hcp Co above bcc."], "values": {"unscreened_plasma_energy_of_free_electrons_eV": 2.35, "least_unscreened_plasma_energy_over_polarisations_eV": 1.58, "polarisation_of_plasmon_and_onset": "across c", "lowest_plasmon_eV": 14.11, "interband_onset_eV": null, "reflectance_percent": {"450 nm": 50, "550 nm": 58, "633 nm": 58, "650 nm": 57}, "permittivity_at_633_nm": {"ε1": 22, "ε2": 35}, "interband_ε2": {"0.5 eV": 2.7, "0.75 eV": 1.3, "1 eV": 14, "1.25 eV": 17, "1.5 eV": 13, "2 eV": 37, "3 eV": 12, "5 eV": 8.6}, "colour_CIELAB": {"L*": 81, "a*": -2, "b*": 8, "C*": 8}, "sunlight_absorbed_by_an_opaque_piece_percent": 50, "daylight_through_a_10_nm_film_percent": 14, "width_of_hyperbolic_range_eV": 0.08, "absorption_of_a_small_sphere_in_water_um2_per_um3": {"400 to 700 nm": 12, "700 to 1350 nm": 2.6}, "mean_interband_ε2_from_800_to_2500_nm": 10}, "structure": {"cell": {"a": 4.457, "c": 7.114}, "sites": [["Lu", "2a", 0, 0, 0], ["Cu", "2b", "1/3", "2/3", 0.1679], ["Sn", "2b", "1/3", "2/3", 0.7689]], "relaxed_in": "r²SCAN", "starting_structure": "a calculated one from the Materials Project"}, "ground_state": {"method": "r²SCAN", "program": "dft", "energy_above_hull_meV_per_atom": 14, "magnetic_order": "none"}, "notes_on_the_results": {"notes": ["The free electrons' plasma energy is 2.35 eV (2.7 across c and 1.6 along c). The plasmon is given for light polarised across c, where the crystal conducts best. That polarisation's ε₁ first rises through zero at 0.54 eV, but with an ε₂ of 7.5 that is too damped to count as a plasmon. The lowest zero that is sharp, or has little loss, is the plasmon at 14.11 eV.", "Up to 8 eV, the mean ε₂ of the transitions between bands has local peaks of 20 at 1.2 eV, 37 at 2.0 eV and 16 at 3.9 eV. For light polarised across c, the ε₂ of the transitions between bands is already over 1 at 0.3 eV, the lowest energy that is looked at, so no onset is given. A clear window, in which it stays under 1 just above the plasmon, is looked for only where the plasmon lies under 5 eV.", "At 633 nm, depending on the polarisation, it reflects 57% across c and 61% along c, a contrast of 4 points.", "The absorption of a small sphere of it in water has no strong, clear peak between 0.5 and 5 eV, but rises to 62 μm² per μm³ by 5 eV. The sphere's plasmon needs ε₁ near −3.5 and a small ε₂.", "From 0.36 eV to 0.44 eV the crystal is hyperbolic: ε₁ is negative for one polarisation and positive for another, and in both larger in size than ε₂. The loss matters least at 0.38 eV, where ε is −24 + 16i across c and 8.2 + 5.5i along c. Its lower end is set by the positive ε₁, and just beyond it ε is 5.6 + 6.6i along c. Its upper end is set by the negative ε₁, and just beyond it ε is −11 + 11i across c.", "The remaining notes are on the crystal's structure and ground state.", "The crystal lies 14 meV per atom above another structure of this formula, one built by analogy with a form of LuAuSn, in space group F-43m."]}, "run_times": {"this_property": ["r²SCAN single point with independent-particle optics (6 atoms, 600 k-points, 46 empty bands): 15 min on 4 vCPUs (AMD EPYC)."]}}